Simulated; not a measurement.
{"formula": "La2CdRhO6", "space_group": "P2_1/c", "property": "orbital make-up of the electronic states", "method": {"name": "r²SCAN, with Löwdin's projections of the states", "program": "our DFT code", "known_error": "In our tests on 61 crystals, our DFT code and VASP agreed within 0.05 eV on a centre and 1 point on a share nine times in ten, but another choice of orbitals often changes a share by 10 to 60% of itself, and typically moves a centre by 0.1 eV, or by 0.3 for an early metal's d and 0.7 for a metal's p."}, "notes": ["Our DFT code projects the states on free atoms' orbitals, made orthogonal by Löwdin's method, and our own script averages over energy, so counts and shares are approximate.", "A shell's centre is the mean energy of the middle 80% of its filled states, over all its element's atoms, and its marks are the means around their 10% and 90% points. Its count includes its share of the bonds, so a formally empty shell has one too.", "What a shell has below the lowest energy that is counted, as in the 2s bands of N, O and F, is left out, so its count can be short.", "In our tests against measurement (in arXiv:1505.05245 and arXiv:2007.11150), r²SCAN put the d states of Zn and Cd 1.6 to 3.2 eV too high.", "Energies are from the valence-band top, and states are counted down to −12 eV, or −17 for Cd 4d. A shell may have gaps between its marks, so its centre is a mean and needn't be a level. Weight in a distant band can pull a mark far out, and the centre too.", "The shares of the highest filled and the lowest empty state are means over any states that are degenerate with them. Those within 0.3 eV can differ, since a flatter band nearby can outweigh that state.", "The rest of the states lies in shells that aren't named, such as most elements' outer s, or in no orbital, as between the atoms. Most metals' empty p shells aren't projected on, so their neighbours' counts and shares take in part of that weight.", "The d shell of La is wide enough to take in part of the neighbours' states, so its weight in the filled states can be too high.", "The f shell of La is empty in the free atom, so its count is mixed in from other states, and its weight in the filled states depends much on the projection.", "The remaining notes are on the crystal's structure and ground state.", "r²SCAN can choose the wrong magnetic order, or give one to a crystal that really has none."], "caution": "The crystal's structure or ground state is in some doubt; see the notes after the results.", "structure": {"cell": {"a": 5.624, "b": 5.914, "c": 9.884, "beta": 124.53}, "sites": [["La", "4e", 0.2628, 0.0615, 0.7484], ["Cd", "2a", 0, 0, 0], ["Rh", "2d", 0.5, 0, 0.5], ["O", "4e", 0.154, 0.0432, 0.2626], ["O", "4e", 0.2601, 0.6794, 0.0506], ["O", "4e", 0.3879, 0.2173, 0.0614]], "relaxed_in": "r²SCAN", "starting_structure": "a calculated one from the Alexandria database"}, "values": {"filled_shells": {"La 5d": {"electrons_per_atom": 1.2, "centre_eV": -3.65, "lower_mark_eV": -5.7, "upper_mark_eV": -1.6}, "La 4f": {"electrons_per_atom": 0.2, "centre_eV": -2.64, "lower_mark_eV": -4.8, "upper_mark_eV": -1.0}, "Cd 4d": {"electrons_per_atom": 9.9, "centre_eV": -7.73, "lower_mark_eV": -8.0, "upper_mark_eV": -5.8}, "Rh 4d": {"electrons_per_atom": 6.9, "centre_eV": -3.31, "lower_mark_eV": -5.7, "upper_mark_eV": -0.3}, "O 2p": {"electrons_per_atom": 4.9, "centre_eV": -3.12, "lower_mark_eV": -5.5, "upper_mark_eV": -1.3}}, "shares_within_0.3_eV_of_the_valence_band_top_percent": {"Rh 4d": 52, "O 2p": 41, "La 5d": 2, "La 4f": 1, "Cd 4d": 1, "the rest": 3}, "shares_within_0.3_eV_of_the_conduction_band_bottom_percent": {"Rh 4d": 58, "O 2p": 34, "La 5d": 3, "La 4f": 1, "Cd 4d": 1, "the rest": 3}, "shares_of_the_highest_filled_state_percent": {"Rh 4d": 48, "O 2p": 46, "La 4f": 2, "Cd 4d": 1, "the rest": 2}, "shares_of_the_lowest_empty_state_percent": {"Rh 4d": 58, "O 2p": 34, "La 5d": 3, "La 4f": 2, "the rest": 3}, "other_spins_edge_below_the_valence_band_top_eV": 0.24, "other_spins_edge_above_the_conduction_band_bottom_eV": 1.67, "top_and_bottom_have_opposite_spins": false}, "ground_state": {"method": "r²SCAN", "program": "our DFT code", "energy_above_hull_meV_per_atom": 9, "magnetic_order": "ferromagnetic"}, "notes_on_the_results": {"notes": ["The remaining notes are on the crystal's structure and ground state.", "Without a U, the gap in r²SCAN of a compound with moments on an open d shell can be several times too narrow.", "The ground state leaves out spin–orbit coupling, which is strong on Rh, and can change or remove the moments, and with them the order and any gap."]}, "run_times": {"this_property": ["Our DFT code, r²SCAN single point with density of states (20 atoms, 100 k-points, 700-point k-mesh for the density of states, spin-polarised): 89 s on 16 vCPUs (Intel Xeon)."]}}